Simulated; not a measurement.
{"formula": "Ba2MgAl2As4", "space_group": "C2/m", "property": "refractive index and optical absorption", "method": {"name": "r²SCAN+rVV10 by independent particles, moved to HSE06's gap, without excitons, local fields, phonons or spin–orbit coupling", "program": "dft", "known_error": "In our tests on 54 crystals with direct gaps over 1.2 eV, it missed the refractive index measured below the gap by 3% on average, while Abbe numbers were about a quarter too high, and absorption near the edge was often only half the measured."}, "notes": ["Coordinates of k are in the reciprocal axes of the conventional cell."], "caution": "Some of these results are doubtful; see the notes after them.", "values": {"refractive_index_at_long_wavelengths": 3.1, "electronic_permittivity": 9.63, "refractive_index_at_589_nm": 3.77, "refractive_index_at_589_nm_by_polarisation": {"along b": 3.43, "at 3° from a": 3.73, "nearly perpendicular to the ab plane": 4.12}, "birefringence_at_long_wavelengths": 0.094, "birefringence_at_589_nm": 0.684, "abbe_number": null, "onset_of_direct_absorption_at_1_per_μm_eV": 1.4, "onset_above_band_gap_eV": 0.56, "onset_of_direct_absorption_at_10_per_μm_eV": 2.14, "direct_absorption_at_589_nm_per_μm": 7.2, "efficiency_of_an_ideal_solar_cell_0.5_μm_thick_by_direct_absorption_percent": 16.0}, "structure": {"cell": {"a": 15.778, "b": 4.043, "c": 7.562, "beta": 108.73}, "sites": [["Ba", "4i", 0.1215, 0, 0.5399], ["Mg", "2a", 0, 0, 0], ["Al", "4i", 0.3308, 0, 0.0161], ["As", "4i", 0.2133, 0, 0.1894], ["As", "4i", 0.4796, 0, 0.2329]], "relaxed_in": "r²SCAN+rVV10", "starting_structure": "a calculated one from the Alexandria database"}, "ground_state": {"method": "r²SCAN+rVV10", "program": "dft", "energy_above_hull_meV_per_atom": 47, "magnetic_order": "none"}, "notes_on_the_results": {"notes": ["Every transition is moved up by 0.28 eV, which makes the least direct gap 1.15 eV, as in HSE06. The band gap in HSE06 is 0.84 eV, and without phonons nothing is absorbed between the two.", "The transition across r²SCAN+rVV10's least direct gap, at the zone-boundary point k = (1, 0, 0), is weak: its Kane energy 2|p|²/m is 0.08 eV, as a mean over polarisations. The first transition at that point whose mean Kane energy is 1 eV or more lies 2.06 eV higher.", "Some polarisation reaches 1 per μm at 1.37 eV, and at 1.81 eV all of them do, a spread of 0.44 eV. The first polarisation lies along b and the last at 49° from c, 90° apart.", "Up to 8 eV, the mean ε₂, smoothed by 0.1 eV, has a peak of 17 at 4.8 eV.", "Light of 589 nm lies above the direct gap, so the index there is the real part of a complex one, which we haven't tested and which can change fast with the wavelength. The mean index rises by 0.0354 from 656 to 486 nm, for an Abbe number of 78.6, which doesn't count, since the crystal absorbs at or near those wavelengths.", "Sunlight (AM1.5G) offers 52.6 mA/cm² above the band gap of 0.84 eV, of which a film 500 nm thick on a mirror, with no reflection at its front, absorbs 32.2 by direct transitions. With only the radiative loss of a perfect absorber with that gap, a film's efficiency would be 16.0%. With so indirect a gap a real film also absorbs with a phonon's help, as silicon does, and could be far more efficient.", "The onsets share the error of HSE06's gap. In our tests on 27 semiconductors to which it gave under 1 eV, HSE06 missed the measured gap by 0.2 eV on average.", "The remaining notes are on the crystal's structure and ground state.", "At its size, the gap in r²SCAN+rVV10 is typically 20 to 40% too narrow, by our tests, and can be under half the real one."]}, "run_times": {"this_property": ["HSE06 single point with band energies (9 atoms, 80 k-points, bands at 5 k-points): 24 s on 16 vCPUs (AMD EPYC).", "r²SCAN+rVV10 single point with independent-particle optics (9 atoms, 160 k-points, 80-point k-mesh for the optics, 100 bands, k·p interpolation between the k-points): 70 s on 4 vCPUs (AMD EPYC).", "r²SCAN+rVV10 single point with independent-particle optics (9 atoms, 160 k-points, 1 k-point for the optics, 25 empty bands): 34 s on 4 vCPUs (AMD EPYC).", "Together these used 13 vCPU-minutes."]}}